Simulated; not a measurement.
{"formula": "Zr2Ni", "space_group": "I4/mcm", "property": "the elastic constants, and the bulk, shear and Young's moduli", "method": {"name": "small strains, starting from the crystal as relaxed in r²SCAN", "program": "our DFT code", "run_in": "r²SCAN", "as_run": ["Our DFT code strained the relaxed crystal, in r²SCAN."], "in_general": "The cell is strained slightly along each independent direction, its atoms are relaxed, and the elastic constants are read from the stresses, in the ground state's own method and magnetic order. The moduli are Hill's means for a dense polycrystal at 0 K. They say how a perfect crystal gives at first, and nothing of when it yields or breaks. Our DFT code, VASP or ABINIT gives the forces and stresses, and our own scripts fit the constants to them. Outside our DFT code they also relax the atoms, and they correct VASP's stress for its cutoff."}, "notes": ["Our DFT code strained the relaxed crystal, in r²SCAN."], "caution": "Some of these results are doubtful; see the notes after them.", "values": {"bulk_modulus_in_GPa": 123, "shear_modulus_in_GPa": 18, "Young's_modulus_in_GPa": 51}, "structure": {"cell": {"a": 6.472, "c": 5.245}, "sites": [["Zr", "8h", 0.1644, 0.6644, 0], ["Ni", "4a", 0, 0, 0.25]], "relaxed_in": "r²SCAN", "starting_structure": "a measured one from the Crystallography Open Database"}, "notes_on_the_results": {"notes": ["Elastic constants in GPa (atoms relaxed under strains of about 2%, x along a and y in the plane of a and b): C₁₁ = 165, C₁₂ = 136, C₁₃ = 89.0, C₃₃ = 160, C₄₄ = 24.2, C₆₆ = 4.9.", "A polycrystal, by Hill's mean: bulk modulus 123 GPa, shear modulus 17.8 GPa, Young's modulus 51.0 GPa, Poisson's ratio 0.43. The crystal is so anisotropic that the mean is only a rough guide, since Reuss's and Voigt's bounds put the shear modulus between 13.2 and 22.4 GPa."]}, "run_times": {"this_calculation": ["Our DFT code, r²SCAN relaxation in a fixed cell for the elastic constants, 4 runs (6 atoms, 13×13×13 k-mesh): from 30 s to 2.1 min (both of those: 4 steps) on 16 vCPUs (AMD EPYC), summing to 5.0 min."]}}